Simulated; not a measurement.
{"formula": "Sc2VTe4", "space_group": "Cm", "property": "effective masses", "method": {"name": "r²SCAN+rVV10 without spin–orbit coupling or phonons, as the bare bands' conductivity masses, averaged over each edge's carriers at 300 K", "program": "The DFT code and BoltzTraP2 26.3.1", "known_error": "We have no test on magnets, whose masses depend strongly on the functional."}, "notes": ["A carrier's mass is the harmonic mean over directions.", "The distance to the next band is the least at one k-point, among the states within 0.1 eV of the edge.", "The masses are averaged over magnetic domains.", "The moments are held in their order, which a real crystal may have lost at 300 K. Another order, even of nearly the same energy, can halve or double a heavy mass.", "The remaining notes are on the crystal's structure and ground state.", "Without a U, the gap in r²SCAN+rVV10 of a compound with moments on an open d shell can be several times too narrow.", "With spin–orbit coupling a gap in r²SCAN+rVV10 is usually too narrow, so it needn't be nearer the real one than the gap without.", "r²SCAN+rVV10 can choose the wrong magnetic order, or give one to a crystal that really has none."], "caution": "Some of these results are doubtful; see the notes after them.", "structure": {"cell": {"a": 14.959, "b": 4.059, "c": 7.108, "beta": 117.18}, "sites": [["Sc", "2a", 0, 0, 0], ["Sc", "2a", 0.2602, 0, 0.2872], ["V", "2a", 0.5125, 0, 0.5727], ["Te", "2a", 0.139, 0, 0.8323], ["Te", "2a", 0.3717, 0, 0.7386], ["Te", "2a", 0.6246, 0, 0.3267], ["Te", "2a", 0.8949, 0, 0.2702]], "relaxed_in": "r²SCAN+rVV10", "starting_structure": "a calculated one, made by putting other elements into a structure from the Materials Project or the Crystallography Open Database and relaxing it with the learned potential PET-OMat"}, "values": {"electron_mass_mₑ": 0.82, "electron_masses_by_direction_mₑ": {"along b": 0.3, "at 6° from the normal to the ab plane": 6.2, "at 6° from a": 7.9}, "electron_density_of_states_mass_mₑ": 3.4, "effective_density_of_conduction_states_at_300_K_per_cm3": 1.6e+20, "distance_to_the_next_conduction_band_of_its_spin_eV": 0.28, "hole_mass_mₑ": 0.71, "hole_masses_by_direction_mₑ": {"at 14° from [10−1]": 0.38, "across that direction": 1.2}, "hole_density_of_states_mass_mₑ": 0.98, "effective_density_of_valence_states_at_300_K_per_cm3": 2.4e+19, "distance_to_the_next_valence_band_of_its_spin_eV": 0.01}, "ground_state": {"method": "r²SCAN+rVV10", "program": "dft", "energy_above_hull_meV_per_atom": 11, "magnetic_order": "antiferromagnetic"}, "notes_on_the_results": {"notes": ["Spin–orbit coupling, which is left out, takes much of r²SCAN+rVV10's gap, so the real masses may be far from these, and even several times lighter.", "The real crystal may be a metal, without these band edges.", "The magnetic cell is twice as large as the crystal's primitive cell. That folds the bands, so the next band can be the same one, brought from another wavevector."]}, "run_times": {"this_property": ["r²SCAN+rVV10 single point with band energies, 6 runs (14 atoms, 120 k-points, spin-polarised): from 32 s (bands at 2 k-points) to 2.4 min (bands at 320 k-points) on 16 vCPUs (AMD EPYC), summing to 11 min.", "BoltzTraP2, band interpolation and Boltzmann transport (14 atoms, 12 bands, 630 irreducible k-points): 10 s on 4 vCPUs (Intel Xeon).", "Together these used 2.9 vCPU-hours."]}}